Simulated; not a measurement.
{"formula": "AgVI3", "space_group": "R-3", "property": "band gap", "method": {"name": "HSE06, without phonons or spin–orbit coupling, but for the values that name the coupling", "program": "dft", "known_error": "In our tests on 44 magnetic insulators of 3d metals, HSE06 missed the measured gap, mostly an edge of absorption, by 0.7 eV on average, and was usually too wide."}, "notes": ["The least direct gap is taken within one spin.", "HSE06's band edges were sought on its k-mesh, at points where the ground state's bands lie at or near their edges, and where its own levels pointed to a narrower gap. So a place that symmetry doesn't fix is usually taken from those bands, and is only rough.", "Excitations within a partly filled d shell can absorb light far below this gap.", "That is with the moments along c, and is only an estimate, since a magnet's band edges may be other states in the two methods.", "Coordinates of k are in the reciprocal axes of the conventional cell.", "The remaining notes are on the crystal's structure and ground state.", "r²SCAN+U+rVV10 can choose the wrong magnetic order, or give one to a crystal that really has none."], "caution": "The crystal's structure or ground state is in some doubt; see the notes after the results.", "structure": {"cell": {"a": 7.399, "c": 20.223}, "sites": [["Ag", "6c", 0, 0, 0.0725], ["V", "6c", 0, 0, 0.3342], ["I", "18f", -0.0029, 0.3683, 0.0821]], "relaxed_in": "r²SCAN+U+rVV10 (U = 1 eV on V)", "starting_structure": "a calculated one, made by putting other elements into a structure from the Materials Project or the Crystallography Open Database and relaxing it with the learned potential PET-OMat"}, "values": {"band_gap_eV": 3.33, "gap_type": "between opposite spins", "valence_top_at": "zone-boundary point k = (0.5, 0, 0.5)", "conduction_bottom_at": "zone-boundary point k = (0, 0.5, 1)", "least_direct_gap_eV": 3.54, "least_direct_gap_at": "near k = (0.38, −0.14, 0.92)", "band_gap_with_spin_orbit_eV": 3.31, "sizes_of_the_largest_moments_within_atomic_spheres_μB": {"V": 2.71}}, "ground_state": {"method": "r²SCAN+U+rVV10", "program": "dft", "energy_above_hull_meV_per_atom": 24, "band_gap_eV": 2.59, "band_gap_with_spin_orbit_eV": 2.56, "magnetic_order": "ferromagnetic", "kind_of_order_is_decided_in_this_method": false}, "notes_on_the_results": {"notes": ["The valence top is in the majority spin, and the conduction bottom in the other.", "The gap with spin–orbit coupling is HSE06's, less the 0.02 eV that the coupling takes from the gap in r²SCAN+U+rVV10 on this structure.", "The remaining notes are on the crystal's structure and ground state.", "The magnetic order is undecided, since the lowest states are too close to rank with confidence.", "The gap depends on the order: in r²SCAN+U+rVV10 and on the same k-points, another state, with opposed spins and no net moment, has a gap that is 0.13 eV wider."]}, "run_times": {"this_property": ["HSE06 single point with band energies (10 atoms, 25 k-points, bands at 5 k-points, spin-polarised): 66 s on 16 vCPUs (Intel Xeon)."]}}